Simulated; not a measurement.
{"formula": "Sc6PdGa5", "space_group": "Cmmm", "property": "optical response and colour of a metal", "method": {"name": "r²SCAN", "program": "dft", "known_error": "In our tests on 21 metals, its reflectance near 633 nm missed the measured one by 4 percentage points in the median, but by 19 to 28 in copper, TiN and AuAl₂, and in an earlier test by 38 in VN."}, "notes": ["The spectrum is that of independent particles, without local fields or spin–orbit coupling. The free electrons' damping isn't calculated, but taken as 0.1 eV. The transitions between bands are smeared by 0.1 eV, and their lifetimes, which would smooth peaks and dips, are left out.", "A reflectance is a flat surface's at normal incidence, and the colour is that of its mirror reflection in daylight. They and ε are means over polarisations. The film is free-standing and has that mean ε, and the sunlight is AM1.5G. The sphere is far smaller than the wavelength, and a value for a range is a mean over photon energy.", "The lowest plasmon is taken as the first energy at which ε₁ rises through zero with an ε₂ under 2, or under 5 if that zero is sharp. The strongest peak of energy loss can lie far higher. Over 8 eV ε₁ often grazes zero, so the plasmon can be many eV wide, and another zero could have counted. Its energy hasn't been tested against measurement."], "values": {"unscreened_plasma_energy_of_free_electrons_eV": 2.78, "least_unscreened_plasma_energy_over_polarisations_eV": 2.25, "polarisation_of_plasmon_and_onset": "along c", "lowest_plasmon_eV": 13.93, "interband_onset_eV": null, "reflectance_percent": {"450 nm": 50, "550 nm": 53, "633 nm": 54, "650 nm": 54}, "permittivity_at_633_nm": {"ε1": 1.3, "ε2": 22}, "interband_ε2": {"0.5 eV": 36, "0.75 eV": 29, "1 eV": 29, "1.25 eV": 31, "1.5 eV": 28, "2 eV": 22, "3 eV": 14, "5 eV": 10}, "colour_CIELAB": {"L*": 78, "a*": 1, "b*": 4, "C*": 4}, "sunlight_absorbed_by_an_opaque_piece_percent": 45, "daylight_through_a_10_nm_film_percent": 23, "width_of_hyperbolic_range_eV": 0.0, "absorption_of_a_small_sphere_in_water_um2_per_um3": {"400 to 700 nm": 15, "700 to 1350 nm": 4.6}, "mean_interband_ε2_from_800_to_2500_nm": 30}, "structure": {"cell": {"a": 4.707, "b": 14.119, "c": 6.715}, "sites": [["Sc", "4k", 0, 0, 0.2514], ["Sc", "8n", 0, 0.3339, 0.2472], ["Pd", "2b", 0.5, 0, 0], ["Ga", "2c", 0.5, 0, 0.5], ["Ga", "4i", 0, 0.1622, 0], ["Ga", "4j", 0, 0.1684, 0.5]], "relaxed_in": "r²SCAN", "starting_structure": "a calculated one from the Alexandria database"}, "ground_state": {"method": "r²SCAN", "program": "dft", "energy_above_hull_meV_per_atom": 38, "magnetic_order": "none"}, "notes_on_the_results": {"notes": ["The free electrons' plasma energy is 2.78 eV (2.8 along a, 2.2 along b and 3.2 along c). The plasmon is given for light polarised along c, where the crystal conducts best. That polarisation's ε₁ first rises through zero at 0.63 eV, but with an ε₂ of 32 that is too damped to count as a plasmon. The lowest zero that is sharp, or has little loss, is the plasmon at 13.93 eV.", "For light polarised along c, the ε₂ of the transitions between bands is already over 1 at 0.3 eV, the lowest energy that is looked at, so no onset is given. A clear window, in which it stays under 1 just above the plasmon, is looked for only where the plasmon lies under 5 eV.", "At 633 nm, by axis, ε is 2.1 + 22i along a, −0.13 + 23i along b and 1.8 + 22i along c.", "The absorption of a small sphere of it in water has no strong, clear peak between 0.5 and 5 eV, but rises to 50 μm² per μm³ by 5 eV. The sphere's plasmon needs ε₁ near −3.5 and a small ε₂.", "From 2.40 eV to 2.77 eV, ε₁ is negative for one polarisation and positive for another, and that is the widest of several such stretches. But to count as hyperbolic it has to be larger in size than ε₂ in both, and no such range is 0.05 eV wide. Within that stretch it comes nearest at 2.57 eV, where ε is 0.83 + 16i along a, −0.83 + 15i along b and 0.25 + 16i along c."]}, "run_times": {"this_property": ["r²SCAN single point with independent-particle optics (12 atoms, 270 k-points, 135-point k-mesh for the optics, 177 bands, k·p interpolation between the k-points): 2.0 min on 4 vCPUs (AMD EPYC)."]}}